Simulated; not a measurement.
{"formula": "K3NpO4(OH)2", "space_group": "Pccn", "property": "relaxed structure and formation energy", "method": {"name": "r²SCAN", "program": "dft", "known_error": "On compounds of Pa to Cm in our tests, with or without rVV10, it missed over 50 measured formation enthalpies by 0.07 to 0.08 eV per atom and 147 volumes by 2.2% on average."}, "notes": ["The values with spin–orbit coupling rest on a further run, with no atom moved. All the others leave it out. With Pa to Cm we haven't tested the coupling's effect on the formation energy against measurement, and it can differ much between functionals and between programs.", "The hull is built from a list of measured and predicted phases of these elements, in the same method. Most of those were relaxed by a learned potential and then loosely by DFT, which in a few left the potential's cell as it was.", "In our tests the cohesive energies of Th to Cm missed by up to 1 eV per atom.", "A label such as K1 counts that element's sites, in the structure's order.", "The formation energy is relative to bcc K, α-Np, O₂ molecules and H₂ molecules.", "Our list of phases has no other structure of this formula, so none was compared.", "Neptunium has no stable isotope, so this crystal is radioactive.", "Where empty 5f levels set the gap, that in r²SCAN can be far narrower than a hybrid functional's, and we haven't tested it against measurement.", "With spin–orbit coupling a gap in r²SCAN is usually too narrow, so it needn't be nearer the real one than the gap without."], "caution": "Some of these results are doubtful; see the notes after them.", "structure": {"cell": {"a": 9.95, "b": 10.878, "c": 6.636}, "sites": [["K", "4c", 0.25, 0.25, 0.0901], ["K", "8e", 0.0866, 0.6563, 0.0082], ["Np", "4a", 0, 0, 0], ["O", "8e", 0.0609, 0.1392, 0.853], ["O", "8e", 0.1225, 0.0615, 0.281], ["O", "8e", 0.1455, 0.5972, 0.4011], ["H", "8e", 0.2084, 0.0206, 0.2979]], "relaxed_in": "r²SCAN", "before_relaxation": {"source": "a calculated one from the Materials Project", "space_group": "Pccn", "cell": {"a": 10.195, "b": 11.105, "c": 6.763}, "sites": [["K", "4c", 0.25, 0.25, 0.0838], ["K", "8e", 0.0859, 0.6546, 0.0105], ["Np", "4a", 0, 0, 0], ["O", "8e", 0.0618, 0.1371, 0.8514], ["O", "8e", 0.1193, 0.063, 0.2741], ["O", "8e", 0.1432, 0.5978, 0.4041], ["H", "8e", 0.2043, 0.0234, 0.2933]]}}, "values": {"formation_energy_eV_per_atom": -2.109, "energy_above_hull_meV_per_atom": 0, "cohesive_energy_eV_per_atom": 4.5, "band_gap_eV": 1.64, "gap_is_direct": true, "least_direct_gap_eV": 1.64, "density_g_per_cm3": 4.18, "volume_Å3_per_atom": 14.96, "magnetic_order": "none", "formation_energy_with_spin_orbit_eV_per_atom": -2.136, "band_gap_with_spin_orbit_eV": 1.37, "least_direct_gap_with_spin_orbit_eV": 1.37, "dimensions_of_bonding": 3, "is_polar": false, "nearest_neighbours_Å": {"O–H": 0.97, "Np–O": 1.9, "K–O": 2.71}, "neighbours": {"K1": "8 O at 2.72 to 3.16 Å", "K2": "7 O at 2.71 to 2.83 Å", "Np": "6 O (2 at 1.90, 2 at 1.91 and 2 at 2.33 Å) [NpO₆ octahedron, uneven bonds]", "O1": "1 Np at 1.90 Å and 4 K (1 at 2.73, 2 at 2.82 and 1 at 2.84 Å)", "O2": "1 H at 0.97 Å, 1 Np at 2.33 Å and 4 K at 2.71 to 3.16 Å", "O3": "1 Np at 1.91 Å and 3 K (1 at 2.75 and 2 at 2.83 Å)", "H": "1 O at 0.97 Å, facing 1 O at 2.06 Å (O–H···O 161°)"}, "shortest_distances_of_other_pairs_Å": {"K–K": 3.32, "K–Np": 3.73}, "lowest_mixture_of_other_formulas": [{"formula": "K2NpO4", "space_group": "I4/mmm", "share_of_atoms": 0.583, "formation_energy_eV_per_atom": -2.722, "structure_is_from": "the Materials Project"}, {"formula": "KOH·H2O", "space_group": "P2_1/c", "share_of_atoms": 0.333, "formation_energy_eV_per_atom": -1.302, "structure_is_from": "the Materials Project"}, {"formula": "KO2", "space_group": "P2_1/c", "share_of_atoms": 0.083, "formation_energy_eV_per_atom": -0.941, "structure_is_from": "the Materials Project"}], "energy_above_that_mixture_meV_per_atom": -9}, "notes_on_the_results": {"notes": ["DFT reaches this structure both by itself and after a learned potential has taken the relaxation's first steps. No distortion of lower symmetry was looked for, except any that an order of spins or orbitals brings, so the crystal may be unstable against one.", "The relaxed crystal is itself among the listed phases, one from the Materials Project, and the Materials Project or the COD lists a sample in its space group.", "No moments survive from a start with parallel spins.", "The band gap is direct, at Γ.", "Its band edges weren't searched for again with spin–orbit coupling, so its gap with that may be too wide."]}, "run_times": {"relaxation_and_ground_state": ["The learned potential PET-OMat, first guess at the structure, which DFT may not use (48 atoms): 10 s on 4 vCPUs (AMD EPYC).", "r²SCAN single point, 5 runs (48 atoms): from 29 s (60 k-points) to 3.5 min (12 k-points, spin-polarised) on 16 vCPUs (AMD EPYC), summing to 9.2 min.", "r²SCAN single point (48 atoms, 12 k-points): 29 s on 4 vCPUs (AMD EPYC).", "r²SCAN relaxation, 2 runs (48 atoms): 79 s (12 k-points, 7 steps) and 2.2 min (16 k-points, 10 steps) on 16 vCPUs (AMD EPYC).", "r²SCAN single point with band energies, 2 runs (48 atoms, 16 k-points): 19 s (bands at 4 k-points) and 34 s (bands at 54 k-points) on 16 vCPUs (AMD EPYC).", "r²SCAN+SOC single point with band energies (48 atoms, 12 k-points, bands at 11 k-points): 5.0 min on 16 vCPUs (AMD EPYC).", "Together these used 5.0 vCPU-hours."]}}